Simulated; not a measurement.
{"material": "amorphous SiO₂/largely crystalline HfO₂ with an oxide layer of 75% Gd and 25% Ra", "family": "dipole layers between amorphous silica and largely crystalline hafnia", "design": {"dopant": "Gd", "codopant": "Ra", "share": 25}, "added_cations_1e14_per_cm2": {"Gd": 5.44, "Ra": 1.81}, "method": "Learned potentials made this structure. NEP89 quenched the two films, and PET-MAD relaxed them, and then, with every mass set to 25 u, melted the middle of the stack at 5000 K, held it at 3200 K for 4.5 ps, cooled it to 1400 K in 9 ps and then to 100 K, and relaxed it. r²SCAN in VASP at 420 eV (PAW, Γ point, dipole correction) then relaxed it for up to 12 steps, towards 0.12 eV/Å. Atoms tagged 0 stayed where the potentials put them, and those tagged 2 moved as one body. A threshold shift is the vacuum step of a blank, which is the same stack with a layer of HfO₂, less this stack's. The learned potential is poor for open 4f shells, so it melted Y in place of Gd, and only the DFT relaxation tells the two apart. There Gd is trivalent, with its 4f electrons held in the core, so their levels are left out of the gap. Our DFT code has no PAW file of Eu, Gd or Yb with 4f in the core, so VASP calculated these cells. The undoped ones are our DFT code's.", "check_against_measurements": "This method missed its check: for six elements, differences between mean shifts were 0.32 V off, where 0.25 was allowed and predicting no change gives 0.44. That supports a large change's direction, and not its size. The other quantities are unchecked. Measured with Gd alone, in other stacks: about −0.35 V from a cap of unknown dose, though +0.11 V without the gate's silicon overlayer (Caraveo-Frescas et al., Applied Physics Letters, 2012). No measured shift was compared for Ra.", "limits": "There is no silicon channel, gate metal or fixed charge, and the layer was put at the interface by hand. The potentials have no explicit long-range electrostatics. PET-MAD's energies favour large dipoles more than r²SCAN's do, so it probably exaggerates differences between layers. The slab's free faces can set its gap. The melt's height is fixed by an assumed volume for each oxide, which the added thickness mostly repeats.", "note": "This is one small glass. Its step scatters from glass to glass by 0.6 to 1.2 V, depending on the layer, so only the mean of many is a prediction. A state's shares are of its weight inside VASP's PAW spheres, and another division would give other shares.", "zero_of_the_shifts": "The blank only adds HfO₂ to HfO₂, which should shift nothing, yet its vacuum step lies 0.26 ± 0.05 V from that of the stack with no layer, for an unknown cause. So the zero of these shifts is unsure by about that much, and those from the blank were mostly more negative than the measured ones.", "threshold_shift_of_all_cells_V": {"mean": -0.665, "standard_error": 0.073, "cells": 128, "mean_from_the_stack_with_no_layer": -0.4}, "r2SCAN": {"vacuum_step_hafnia_less_silica_eV": -1.218, "slab_gap_eV": 3.854, "highest_filled_state_shares": {"O": 0.9, "Si": 0.0, "Hf": 0.08, "Gd": 0.02, "Ra": 0.0}, "lowest_empty_state_shares": {"O": 0.14, "Si": 0.0, "Hf": 0.81, "Gd": 0.06, "Ra": 0.0}, "threshold_shift_V": -0.078, "largest_force_left_eV_per_angstrom": 0.271, "dopants": {"Gd": {"effective_coordination_number": 4.95, "oxygen_bond_angstrom": 2.287, "share_of_its_oxygens_on_Si": 0.69, "share_of_its_oxygens_on_Hf": 0.38}, "Ra": {"effective_coordination_number": 6.79, "oxygen_bond_angstrom": 2.861, "share_of_its_oxygens_on_Si": 0.5, "share_of_its_oxygens_on_Hf": 0.56}}, "Si_O_Si_bridges": 41, "oxygens_on_one_Si": 15, "O_O_bonds": 0}, "structure_from_the_learned_potentials": {"cell_angstrom": [10.5, 10.5, 29.0], "elements": "O O Si O O O O Si O O O Si O O O Si O Si Si O O O O O O O Si O Si Si O O O Si O O Si O Si O Si O O O O Si O O Si O Si O O O O Si O O Si O O Si Si O O Si Si O Si Si O O O O Hf O O O O O O O O O Hf Hf O Hf Hf O O Hf O Hf O O O Hf O Hf Hf O O O O O O Hf Hf O O O Hf Hf O O Hf O Hf O O Hf O O O Hf O O O O Hf Hf O Hf O O O Hf O O O O Hf Hf O Gd O Gd O O O Gd O Ra O Gd Ra Gd O O O O Gd", "tags": "1000100110000110010010110010011010101111100110011111001110000100111100112212111222122212111221121121212122212211121212112222122111122211211121211111111111111111111", "positions_angstrom": [[6.495, 9.058, 9.676], [10.329, 9.98, 5.24], [3.38, 1.358, 5.943], [6.757, 5.049, 8.137], [0.755, 9.249, 9.707], [6.169, 8.656, 5.44], [4.841, 9.188, 7.622], [3.945, 8.885, 11.794], [8.122, 4.671, 18.225], [3.032, 5.545, 5.015], [8.821, 7.913, 5.316], [7.364, 7.682, 5.984], [7.902, 3.769, 6.168], [8.545, 7.465, 10.056], [3.291, 1.992, 10.248], [0.332, 0.782, 6.059], [10.494, 8.426, 7.348], [4.24, 2.057, 8.904], [10.331, 9.633, 8.438], [9.469, 2.91, 8.164], [0.622, 2.502, 10.34], [4.723, 3.605, 8.764], [5.166, 5.953, 9.998], [5.39, 0.92, 9.144], [10.488, 4.592, 6.46], [1.016, 7.548, 5.05], [10.152, 3.546, 9.52], [3.54, 8.05, 5.678], [9.413, 3.357, 6.604], [8.856, 7.93, 15.689], [9.081, 5.002, 12.73], [0.295, 0.471, 7.662], [2.365, 2.673, 12.5], [10.304, 8.426, 5.718], [4.178, 9.919, 12.994], [1.853, 0.997, 5.623], [1.118, 9.335, 11.265], [6.981, 5.849, 11.918], [4.653, 3.274, 15.666], [0.41, 4.784, 14.616], [1.899, 1.916, 11.153], [9.912, 2.078, 5.736], [6.963, 6.157, 5.68], [6.489, 3.774, 10.573], [0.721, 4.679, 8.94], [3.625, 4.202, 5.781], [1.872, 6.428, 7.181], [2.361, 8.406, 11.761], [7.841, 8.457, 9.021], [4.08, 9.47, 10.265], [5.821, 4.619, 9.354], [1.503, 0.386, 11.61], [3.558, 1.579, 7.55], [3.666, 2.724, 5.092], [4.858, 4.816, 15.236], [5.175, 9.781, 9.114], [0.185, 2.449, 16.68], [4.324, 0.111, 5.476], [2.386, 6.914, 5.697], [5.187, 4.408, 6.149], [7.48, 7.823, 7.583], [5.332, 6.088, 11.624], [4.714, 9.126, 6.021], [2.556, 3.998, 7.005], [10.409, 8.864, 12.265], [9.366, 5.134, 14.352], [7.771, 4.223, 11.718], [6.162, 0.37, 18.276], [6.7, 4.818, 6.526], [1.29, 4.928, 7.416], [8.977, 4.052, 10.525], [8.79, 9.778, 8.85], [6.465, 5.776, 23.92], [1.215, 8.53, 22.16], [2.064, 1.678, 17.167], [1.206, 5.802, 21.969], [4.821, 2.106, 14.515], [1.042, 10.271, 18.132], [6.413, 4.711, 20.34], [4.718, 8.532, 22.148], [4.717, 0.556, 21.963], [6.465, 0.526, 23.916], [9.761, 7.094, 19.668], [2.962, 5.777, 23.914], [9.967, 9.65, 22.458], [8.213, 1.813, 23.553], [3.012, 5.427, 20.045], [8.214, 7.062, 23.55], [1.007, 0.761, 19.973], [3.586, 0.38, 17.51], [9.775, 1.818, 19.93], [4.715, 1.814, 23.547], [4.713, 3.28, 22.158], [4.862, 0.722, 19.805], [4.431, 2.497, 19.109], [9.964, 8.214, 23.985], [3.075, 3.14, 16.178], [8.003, 0.654, 19.702], [6.462, 8.217, 23.972], [4.899, 6.179, 19.732], [4.714, 7.066, 23.542], [5.688, 9.266, 16.196], [6.462, 2.967, 23.982], [6.469, 9.77, 20.372], [1.21, 3.277, 22.157], [9.962, 5.772, 23.92], [8.22, 8.526, 22.16], [10.171, 8.682, 18.533], [9.96, 4.396, 22.45], [9.961, 2.965, 23.978], [6.81, 7.157, 19.303], [9.951, 4.558, 20.3], [8.188, 5.848, 19.859], [2.961, 4.398, 22.45], [8.083, 2.168, 18.179], [2.968, 8.216, 23.971], [2.9, 9.052, 18.063], [9.968, 0.524, 23.929], [9.908, 3.269, 18.442], [4.514, 7.996, 18.672], [2.962, 2.966, 23.977], [2.968, 9.649, 22.446], [8.22, 0.551, 21.972], [4.716, 5.802, 21.965], [10.018, 9.813, 20.298], [1.213, 1.813, 23.549], [2.969, 0.525, 23.914], [10.203, 7.969, 16.593], [8.4, 9.592, 18.194], [10.075, 1.348, 13.892], [6.248, 3.233, 18.778], [6.464, 4.398, 22.452], [8.211, 3.273, 22.158], [1.211, 7.064, 23.549], [6.566, 1.935, 20.333], [5.906, 3.035, 16.699], [8.212, 5.801, 21.968], [1.07, 5.879, 19.735], [1.569, 7.644, 18.74], [2.964, 10.196, 20.146], [1.21, 0.555, 21.968], [0.704, 4.917, 18.073], [6.471, 9.649, 22.447], [6.443, 8.88, 17.963], [7.581, 7.42, 16.551], [4.954, 2.917, 12.401], [1.521, 2.392, 18.96], [6.688, 5.369, 16.43], [1.934, 0.75, 15.253], [4.93, 7.597, 12.035], [2.789, 8.603, 16.148], [4.074, 10.201, 15.182], [8.803, 9.326, 14.878], [2.34, 5.943, 16.173], [4.509, 4.944, 12.371], [1.113, 2.687, 14.349], [7.852, 1.541, 15.438], [8.853, 7.201, 12.072], [5.23, 5.127, 18.122], [9.132, 6.809, 14.457], [8.301, 4.413, 15.287], [7.167, 3.157, 12.79], [0.32, 9.987, 14.275]]}, "structure_after_r2SCAN": {"cell_angstrom": [10.5, 10.5, 29.0], "elements": "O O Si O O O O Si O O O Si O O O Si O Si Si O O O O O O O Si O Si Si O O O Si O O Si O Si O Si O O O O Si O O Si O Si O O O O Si O O Si O O Si Si O O Si Si O Si Si O O O O Hf O O O O O O O O O Hf Hf O Hf Hf O O Hf O Hf O O O Hf O Hf Hf O O O O O O Hf Hf O O O Hf Hf O O Hf O Hf O O Hf O O O Hf O O O O Hf Hf O Hf O O O Hf O O O O Hf Hf O Gd O Gd O O O Gd O Ra O Gd Ra Gd O O O O Gd", "tags": "1000100110000110010010110010011010101111100110011111001110000100111100112212111222122212111221121121212122212211121212112222122111122211211121211111111111111111111", "positions_angstrom": [[6.493, 9.096, 9.672], [10.329, 9.98, 5.24], [3.38, 1.358, 5.943], [6.757, 5.049, 8.137], [0.763, 9.267, 9.704], [6.169, 8.656, 5.44], [4.841, 9.188, 7.622], [3.963, 8.976, 11.728], [8.175, 5.074, 17.97], [3.032, 5.545, 5.015], [8.821, 7.913, 5.316], [7.364, 7.682, 5.984], [7.902, 3.769, 6.168], [8.516, 7.531, 10.129], [3.266, 1.984, 10.198], [0.332, 0.782, 6.059], [10.494, 8.426, 7.348], [4.24, 2.064, 8.894], [10.331, 9.633, 8.438], [9.469, 2.91, 8.164], [0.588, 2.488, 10.309], [4.723, 3.605, 8.764], [5.13, 6.044, 9.903], [5.397, 0.937, 9.138], [10.488, 4.592, 6.46], [1.016, 7.548, 5.05], [10.137, 3.57, 9.521], [3.54, 8.05, 5.678], [9.413, 3.357, 6.604], [8.743, 8.252, 15.453], [9.022, 5.287, 12.645], [0.295, 0.471, 7.662], [2.359, 2.742, 12.415], [10.304, 8.426, 5.718], [4.309, 10.118, 12.799], [1.853, 0.997, 5.623], [1.13, 9.361, 11.262], [6.88, 5.944, 11.894], [4.721, 3.624, 15.435], [0.473, 5.086, 14.414], [1.884, 1.941, 11.111], [9.912, 2.078, 5.736], [6.963, 6.157, 5.68], [6.503, 3.884, 10.534], [0.731, 4.672, 8.93], [3.625, 4.202, 5.781], [1.872, 6.428, 7.181], [2.394, 8.484, 11.805], [7.838, 8.461, 9.031], [4.03, 9.466, 10.168], [5.784, 4.677, 9.329], [1.515, 0.417, 11.596], [3.558, 1.579, 7.55], [3.666, 2.724, 5.092], [4.967, 5.144, 14.94], [5.177, 9.801, 9.09], [0.289, 2.783, 16.523], [4.324, 0.111, 5.476], [2.386, 6.914, 5.697], [5.187, 4.408, 6.149], [7.48, 7.823, 7.583], [5.261, 6.156, 11.542], [4.714, 9.126, 6.021], [2.556, 3.998, 7.005], [10.439, 8.918, 12.27], [9.398, 5.284, 14.243], [7.782, 4.391, 11.691], [6.212, 0.785, 18.016], [6.7, 4.818, 6.526], [1.29, 4.928, 7.416], [8.991, 4.096, 10.53], [8.783, 9.782, 8.816], [6.51, 6.204, 23.622], [1.26, 8.958, 21.862], [2.193, 2.08, 16.99], [1.252, 6.23, 21.67], [4.855, 2.358, 14.384], [1.1, 10.653, 17.886], [6.46, 5.11, 20.062], [4.764, 8.96, 21.85], [4.762, 0.985, 21.665], [6.51, 0.954, 23.618], [9.77, 7.495, 19.297], [3.008, 6.205, 23.616], [10.013, 10.078, 22.159], [8.258, 2.241, 23.255], [3.038, 5.858, 19.76], [8.259, 7.49, 23.252], [1.051, 1.152, 19.7], [3.664, 0.734, 17.374], [9.824, 2.201, 19.631], [4.76, 2.243, 23.249], [4.759, 3.708, 21.86], [4.876, 1.148, 19.493], [4.464, 2.922, 18.805], [10.01, 8.643, 23.687], [3.159, 3.53, 15.975], [8.023, 1.098, 19.429], [6.508, 8.645, 23.674], [4.94, 6.57, 19.448], [4.76, 7.495, 23.244], [5.752, 9.599, 16.049], [6.508, 3.395, 23.683], [6.502, 10.185, 20.077], [1.256, 3.706, 21.859], [10.007, 6.201, 23.622], [8.266, 8.955, 21.862], [10.192, 9.131, 18.258], [10.005, 4.825, 22.152], [10.006, 3.393, 23.68], [6.823, 7.574, 19.166], [9.989, 4.978, 20.019], [8.225, 6.258, 19.586], [3.006, 4.826, 22.152], [8.109, 2.592, 17.946], [3.013, 8.644, 23.673], [2.925, 9.408, 17.84], [10.013, 0.952, 23.631], [9.945, 3.657, 18.161], [4.531, 8.387, 18.472], [3.007, 3.394, 23.679], [3.013, 10.077, 22.148], [8.265, 0.979, 21.674], [4.761, 6.23, 21.666], [10.084, 10.187, 20.021], [1.258, 2.241, 23.251], [3.014, 0.953, 23.616], [10.143, 8.701, 16.171], [8.431, 10.039, 17.971], [10.04, 1.42, 13.876], [6.298, 3.646, 18.511], [6.51, 4.826, 22.154], [8.256, 3.702, 21.859], [1.257, 7.492, 23.251], [6.572, 2.345, 20.054], [5.963, 3.414, 16.473], [8.257, 6.229, 21.67], [1.092, 6.278, 19.417], [1.555, 8.023, 18.415], [2.99, 10.565, 19.91], [1.255, 0.983, 21.67], [0.735, 5.295, 17.787], [6.516, 10.078, 22.148], [6.486, 9.261, 17.839], [7.627, 7.832, 16.537], [4.97, 2.956, 12.224], [1.624, 2.78, 18.77], [6.835, 5.679, 16.111], [1.994, 1.072, 15.145], [4.916, 7.673, 12.0], [2.792, 8.968, 15.929], [4.14, 10.533, 14.987], [8.546, 9.306, 14.258], [2.468, 6.253, 15.873], [4.386, 4.978, 12.17], [1.011, 2.898, 14.206], [7.748, 1.697, 15.272], [8.55, 7.627, 12.252], [5.321, 5.562, 17.829], [8.95, 6.866, 14.559], [8.443, 4.409, 15.17], [7.189, 3.295, 12.745], [0.385, 10.09, 14.28]]}, "run_times": ["melt and quench of 2 cells with the learned potential PET-MAD, 64 runs (163 atoms): 2,218 to 5,334 s each on 4 vCPUs (AMD EPYC, Intel Xeon).", "r²SCAN relaxation in VASP, 128 runs (163 atoms): 1,166 to 4,806 s each on 16 vCPUs (AMD EPYC, Intel Xeon).", "HSE06 single point in VASP, 4 runs (163 atoms): 1,309 to 2,585 s each on 16 vCPUs (AMD EPYC, Intel Xeon)."]}